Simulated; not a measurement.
{"formula": "CaYCuS3", "space_group": "Pnma", "property": "orbital make-up of the electronic states", "method": {"name": "r²SCAN, with Löwdin's projections of the states", "program": "our DFT code", "known_error": "In our tests on 61 crystals, our DFT code and VASP agreed within 0.05 eV on a centre and 1 point on a share nine times in ten, but another choice of orbitals often changes a share by 10 to 60% of itself, and typically moves a centre by 0.1 eV, or by 0.3 for an early metal's d and 0.7 for a metal's p."}, "notes": ["Our DFT code projects the states on free atoms' orbitals, made orthogonal by Löwdin's method, and our own script averages over energy, so counts and shares are approximate.", "A shell's centre is the mean energy of the middle 80% of its filled states, over all its element's atoms, and its marks are the means around their 10% and 90% points. Its count includes its share of the bonds, so a formally empty shell has one too.", "Energies are from the valence-band top, and states are counted down to −12 eV, or −17 for Y 4d and S 3p. A shell may have gaps between its marks, so its centre is a mean and needn't be a level. Weight in a distant band can pull a mark far out, and the centre too.", "The shares of the highest filled and the lowest empty state are means over any states that are degenerate with them. Those within 0.3 eV can differ, since a flatter band nearby can outweigh that state.", "The rest of the states lies in shells that aren't named, such as most elements' outer s, or in no orbital, as between the atoms. Most metals' empty p shells aren't projected on, so their neighbours' counts and shares take in part of that weight.", "The empty d shell of Ca is projected on for the shares, and not for the counts.", "The d shells of Ca and Y are wide enough to take in part of the neighbours' states, so their weight in the filled states can be too high.", "The remaining notes are on the crystal's structure and ground state.", "r²SCAN puts Cu's and Ag's filled d levels too high, so such a compound's gap is typically 0.6 to 1.1 eV too narrow, and can close."], "structure": {"cell": {"a": 10.252, "b": 3.847, "c": 12.556}, "sites": [["Ca", "4c", 0.2144, 0.25, 0.0006], ["Y", "4c", 0.4795, 0.25, 0.2376], ["Cu", "4c", 0.2698, 0.25, 0.7266], ["S", "4c", 0.1035, 0.25, 0.6033], ["S", "4c", 0.236, 0.25, 0.3345], ["S", "4c", 0.4507, 0.25, 0.6159]], "relaxed_in": "r²SCAN", "starting_structure": "a calculated one from the Open Quantum Materials Database"}, "values": {"filled_shells": {"Y 4d": {"electrons_per_atom": 1.9, "centre_eV": null, "lower_mark_eV": null, "upper_mark_eV": -1.0}, "Cu 3d": {"electrons_per_atom": 9.7, "centre_eV": -1.95, "lower_mark_eV": -3.6, "upper_mark_eV": -0.6}, "S 3p": {"electrons_per_atom": 5.0, "centre_eV": -3.0, "lower_mark_eV": -4.6, "upper_mark_eV": -0.8}}, "shares_within_0.3_eV_of_the_valence_band_top_percent": {"S 3p": 52, "Cu 3d": 41, "Y 4d": 2, "Ca 3d": 2, "the rest": 2}, "shares_within_0.3_eV_of_the_conduction_band_bottom_percent": {"Y 4d": 56, "Ca 3d": 24, "S 3p": 8, "Cu 3d": 5, "the rest": 7}, "shares_of_the_highest_filled_state_percent": {"S 3p": 57, "Cu 3d": 40, "Ca 3d": 1, "the rest": 1}, "shares_of_the_lowest_empty_state_percent": {"Y 4d": 54, "Ca 3d": 25, "S 3p": 7, "Cu 3d": 7, "the rest": 7}}, "ground_state": {"method": "r²SCAN", "program": "our DFT code", "energy_above_hull_meV_per_atom": 0, "magnetic_order": "none"}, "notes_on_the_results": {"notes": ["Part of Y 4d lies far down, among the s bands, which pull its lower mark down to −12.2 eV, and can pull its centre too, which comes out at −3.97 eV, so neither is given as a value."]}, "run_times": {"this_property": ["Our DFT code, r²SCAN single point with density of states, 2 runs (24 atoms, 63 k-points, 450-point k-mesh for the density of states): 51 s each on 16 vCPUs (AMD EPYC).", "Of these, the runs added for the analysis of the shells (methods run: r²SCAN) used 14 vCPU-minutes.", "Of these, the runs added for the analysis of the band edges (methods run: r²SCAN) used 14 vCPU-minutes.", "A calculation may also rest on runs that weren't added for it."]}}